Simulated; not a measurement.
{"formula": "YbIn3", "space_group": "Pm-3m", "property": "relaxed structure and ground state", "method": {"name": "PBE+D3", "program": "dft", "in_general": "The crystal is relaxed with density functional theory in a plane-wave PAW code, using PBE+D3, with spin. That is PBE, a GGA functional, with the D3(BJ) correction for dispersion forces. DFT starts from a learned potential's guess (PET-MAD or PET-OMat) where that lies near the starting structure, and from the starting structure too where the guess goes far. A few collinear magnetic orders are tried wherever a moment survives, and the relaxation keeps the starting symmetry unless such an order lowers it. All this is at 0 K, for perfectly ordered crystals, without zero-point energy, spin–orbit coupling or a Hubbard U."}, "notes": ["Yb's 4f electrons are in the valence. Functionals often place such levels poorly, and we haven't tested PBE+D3 on them."], "structure": {"cell": {"a": 4.581}, "sites": [["Yb", "1a", 0, 0, 0], ["In", "3c", 0, 0.5, 0.5]], "relaxed_in": "PBE+D3", "starting_structure": "a measured one from the Crystallography Open Database", "before_relaxation": {"space_group": "Pm-3m", "cell": {"a": 4.611}, "sites": [["Yb", "1a", 0, 0, 0], ["In", "3c", 0, 0.5, 0.5]]}}, "values": {"volume_Å3_per_atom": 24.03, "density_g_per_cm3": 8.94, "formation_energy_eV_per_atom": -0.414, "band_gap_eV": 0.0, "magnetic_order": "none"}, "measured": ["Measured at an unlisted temperature: a = 4.611 Å (Buschow et al., Journal of Chemical Physics 50, 137, 1969; COD 1537967). The relaxed volume is 1.9% smaller."], "notes_on_the_results": {"notes": ["Relaxed YbIn₃: space group Pm-3m, 4 atoms in the primitive cell, 24.03 Å³ per atom, 8.94 g/cm³", "Neighbours: Yb has 12 In at 3.24 Å [cuboctahedron]. In has 4 Yb at 3.24 Å and 8 In at 3.24 Å [cuboctahedron].", "Formation energy: −0.414 eV per atom, from fcc Yb (space group Fm-3m) and fcc In (space group Fm-3m, not its usual form).", "Magnetism: no moments. No lower state came from starting with parallel or opposed spins.", "Band gap (PBE+D3): none, so it is a metal. The density of states at the Fermi level, averaged over about 0.1 eV, is 0.43 per eV per atom."]}, "run_times": {"this_calculation": ["PBE+D3 single point, 8 runs: from 1 s (4 atoms, 500 k-points, light settings) to 23 s (8 atoms, 250 k-points, spin-polarised, light settings) on 4 vCPUs, summing to 66 s.", "PBE+D3 relaxation, 2 runs (4 atoms): 6 s (500 k-points, 5 steps) and 14 s (2,916 k-points, 4 steps) on 4 vCPUs (AMD EPYC).", "PBE+D3 single point with band energies (4 atoms, 500 k-points, bands at 91 k-points): 3 s on 4 vCPUs (AMD EPYC).", "s-dftd3, D3 dispersion energies at several volumes (4 atoms): 1 s on 4 vCPUs (Intel Xeon).", "Together these used 6.0 vCPU-minutes."]}}